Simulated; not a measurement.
{"formula": "SrLa2MgRh", "space_group": "P4/mmm", "property": "electric field gradients and quadrupole couplings", "method": {"name": "r²SCAN", "program": "dft", "known_error": "In our tests on 74 crystals, 83 quadrupole couplings of various elements lay typically 10% from the measured ones, and within 25% four times in five, though small ones can be far off."}, "notes": ["The gradients are for atoms at rest. Vzz is the tensor's principal value of largest size. A coupling is the size of eQVzz/h, for the isotope's tabulated quadrupole moment Q (Stone, IAEA, INDC(NDS)-0833, 2021)."], "caution": "Some of these results are doubtful; see the notes after them.", "structure": {"cell": {"a": 5.555, "c": 5.502}, "sites": [["Sr", "1a", 0, 0, 0], ["La", "2e", 0, 0.5, 0.5], ["Mg", "1c", 0.5, 0.5, 0], ["Rh", "1d", 0.5, 0.5, 0.5]], "relaxed_in": "r²SCAN", "starting_structure": "a calculated one from the Alexandria database"}, "values": {"sites": {"Sr": {"Vzz_1e21_V_per_m2": -1.13, "asymmetry": 0.0, "isotope": "87Sr", "quadrupole_coupling_size_MHz": 8.31, "highest_NQR_line_MHz": 1.38}, "La": {"Vzz_1e21_V_per_m2": -5.59, "asymmetry": 0.53, "Vzz_axis": "at right angles to c (towards a neighbouring Rh)", "isotope": "139La", "quadrupole_coupling_size_MHz": 27.8, "highest_NQR_line_MHz": 5.79}, "Mg": {"Vzz_1e21_V_per_m2": -3.3, "asymmetry": 0.0, "isotope": "25Mg", "quadrupole_coupling_size_MHz": 15.9, "highest_NQR_line_MHz": 4.77}, "Rh": {"Vzz_1e21_V_per_m2": -23.0, "asymmetry": 0.0}}}, "ground_state": {"method": "r²SCAN", "program": "dft", "energy_above_hull_meV_per_atom": 81, "magnetic_order": "none"}, "notes_on_the_results": {"notes": ["At Sr, Mg and Rh, a coarser mesh of k-points may change the gradient by up to a quarter, or by 0.04 × 10²¹ V/m² where it is small."]}, "run_times": {"this_property": ["r²SCAN single point with electric field gradients, 2 runs (5 atoms): 21 s (1,024 k-points) and 36 s (2,304 k-points) on 4 vCPUs (Intel Xeon)."]}}